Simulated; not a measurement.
{"formula": "K4Pr3NpS8", "space_group": "R-3m", "property": "magnetic ground state among collinear orders", "method": {"name": "r²SCAN+rVV10", "program": "our DFT code", "known_error": "On compounds of Ce, Yb and the actinides in our tests, it told rightly whether a magnet has a net moment or is an antiferromagnet in 29 of 41, and gave moments to 30 of 43 that have no magnetic order."}, "notes": ["The moments are spins alone, and a site's is that within a sphere whose radius is about 0.4 of its atom's shortest bond.", "The values with spin–orbit coupling rest on a further run, with no atom moved and the spins started along c. All the others leave it out. That run, and the one without it on the same k-points, are VASP's in r²SCAN, since our DFT code can't add it with our PAW files that hold 4f electrons in the core. VASP's hold them there too. A small change in an actinide's spin doesn't show that the coupling matters little.", "Pr is calculated as trivalent, with its 4f electrons held in the core, so their moment and levels are left out. Its PAW file is pslibrary's, regenerated with an added f projector that was set by agreement with VASP.", "A partly filled 5f shell has several states in r²SCAN, and a calculation can end in one that is up to 0.1 eV per atom above the lowest, with another gap and another ranking of the magnetic orders.", "The moments on neptunium are the spins alone, without the orbital moment, which opposes the spin and is usually as large or larger. The real moments on neptunium, and their order, may be quite different, or they may vanish.", "r²SCAN puts the filled 5f levels of neptunium too high and the empty ones too low, so the real gap may be much wider than r²SCAN's.", "With spin–orbit coupling a gap in r²SCAN+rVV10 is usually too narrow, so it needn't be nearer the real one than the gap without.", "The ground state's values with spin–orbit coupling are our DFT code's without it, plus the changes that VASP finds in r²SCAN, since our DFT code can't add it with our PAW files that hold 4f electrons in the core."], "caution": "Some of these results are doubtful; see the notes after them.", "structure": {"cell": {"a": 8.386, "c": 21.843}, "sites": [["K", "3a", 0, 0, 0], ["K", "9e", 0.5, 0, 0], ["Pr", "9d", 0.5, 0, 0.5], ["Np", "3b", 0, 0, 0.5], ["S", "6c", 0, 0, 0.2378], ["S", "18h", 0.1648, 0.8352, 0.5702]], "relaxed_in": "r²SCAN+rVV10", "starting_structure": "a calculated one from the Alexandria database"}, "values": {"magnetic_order_without_4f_moments": "ferromagnetic", "kind_of_order_is_decided_in_this_method": false, "net_moment_without_4f_moments_μB_per_formula_unit": 4.0, "magnetisation_without_4f_moments_T": 0.11, "site_moments_without_4f_moments_μB": {"Np": 3.64}, "with_spin_orbit": {"sizes_of_spin_moments_without_4f_moments_μB": {"Np": 3.54}, "net_spin_moment_without_4f_moments_μB_per_formula_unit": 3.87}, "without_it_on_the_same_k_points": {"sizes_of_spin_moments_without_4f_moments_μB": {"Np": 3.63}, "net_spin_moment_without_4f_moments_μB_per_formula_unit": 4.0}, "list_of_orders": [{"order": "spins opposed in none of the Np–Np pairs at 8.39 Å and all at 8.74 Å", "energy_meV_per_magnetic_atom": 0.0}, {"order": "parallel spins", "energy_meV_per_magnetic_atom": 0}, {"order": "spins opposed in 1/3 of the Np–Np pairs at 8.39 Å and 1/6 at 8.74 Å", "energy_meV_per_magnetic_atom": 8.9}, {"order": "spins opposed in 2/3 of the Np–Np pairs at 8.39 Å and 1/3 at 8.74 Å", "energy_meV_per_magnetic_atom": 10.6}]}, "ground_state": {"method": "r²SCAN+rVV10", "program": "our DFT code", "energy_above_hull_meV_per_atom": 0}, "notes_on_the_results": {"notes": ["By their coarse meshes of k-points, the list's energies can be several meV off.", "The magnetic order is undecided, since the lowest states are too close to rank with confidence. One of them has opposed spins and no net moment, and the values are for another.", "This is the lowest state found from five collinear starts. The list's distances and energies, per Np, are from rougher runs with fewer k-points, on the structure relaxed from parallel spins. With the full k-points, and relaxed only where that promised a gain, the best other state lies within 0.1 meV per Np of it. The gap depends on the order: in r²SCAN+rVV10 and on the same k-points, another state, with opposed spins and no net moment, has a gap that is 0.08 eV wider. The list leaves out further states, from +10.8 up.", "The ground state's band edges weren't searched for again with spin–orbit coupling, so its gap with that may be too wide."]}}